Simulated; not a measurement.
{"formula": "YbRhCu", "space_group": "Imma", "property": "relaxed structure and formation energy", "method": {"name": "r²SCAN", "program": "our DFT code", "known_error": "On alloys and other crystals with few anions or none in our tests, it missed measured formation enthalpies by 0.05 eV per atom and volumes by 1.5% on average. Its competing phases and elements may have used any of our builds. Put on one zero, their energies agreed within 0.13 meV per atom in nine of ten, but about one magnetic run in fifty ended in another state."}, "notes": ["A learned potential took the relaxation's first steps, and DFT finished it. No distortion of lower symmetry was looked for, except any that an order of spins or orbitals brings, so the crystal may be unstable against one.", "The values with spin–orbit coupling rest on a further run, with no atom moved and the spins started along c. All the others leave it out. In our tests on six compounds, our DFT code and VASP differed by 0.01 eV per atom on average in the coupling's effect on the formation energy.", "The hull is built from a list of measured and predicted phases of these elements, in the same method. Most of those were relaxed by a learned potential and then loosely by DFT, which in a few left the potential's cell as it was.", "In our tests the cohesive energies of 22 transition metals missed by 0.4 eV per atom on average, and a compound carries its elements' errors in proportion.", "The states at the Fermi level are averaged over about 0.1 eV.", "The formation energy is relative to fcc Yb, fcc Rh and fcc Cu.", "Our list of phases has no other structure of this formula, so none was compared.", "r²SCAN binds trivalent Yb too weakly, by about 0.6 eV for each Yb atom beyond its usual error, and divalent YbCl₂ by 0.4, in our tests against measurement. It also puts Yb's filled 4f levels too high, which narrows the gap of a compound of divalent Yb or closes it."], "caution": "Some of these results are doubtful; see the notes after them.", "values": {"formation_energy_eV_per_atom": -0.502, "energy_above_hull_meV_per_atom": 0, "cohesive_energy_eV_per_atom": 4.29, "band_gap_eV": 0.0, "states_at_fermi_level_per_eV_per_atom": 1.63, "unenhanced_sommerfeld_coefficient_mJ_per_K2_per_mol_of_atoms": 3.83, "density_g_per_cm3": 11.33, "volume_Å3_per_atom": 16.58, "magnetic_order": "antiferromagnetic", "kind_of_order_is_decided_in_this_method": false, "net_moment_μB_per_formula_unit": 0.0, "formation_energy_with_spin_orbit_eV_per_atom": -0.528, "band_gap_with_spin_orbit_eV": 0.0, "states_at_fermi_level_with_spin_orbit_per_eV_per_atom": 2.26, "dimensions_of_bonding": 3, "is_polar": false, "nearest_neighbours_Å": {"Cu–Cu": 2.48, "Rh–Cu": 2.61, "Yb–Rh": 2.97}, "neighbours": {"Yb": "6 Rh (4 at 2.97 and 2 at 3.09 Å), 6 Cu (2 at 3.02 and 4 at 3.13 Å) and 4 Yb (2 at 3.10 and 2 at 3.28 Å)", "Rh": "4 Cu at 2.61 Å, 2 Rh at 2.72 Å and 6 Yb (4 at 2.97 and 2 at 3.09 Å) [icosahedron]", "Cu": "2 Cu at 2.48 Å, 4 Rh at 2.61 Å and 6 Yb (2 at 3.02 and 4 at 3.13 Å) [icosahedron]"}, "lowest_mixture_of_other_formulas": [{"formula": "Yb2RhCu3", "space_group": "R-3m", "share_of_atoms": 0.667, "formation_energy_eV_per_atom": -0.403, "structure_is_by_analogy": true}, {"formula": "YbRh2", "space_group": "Fd-3m", "share_of_atoms": 0.333, "formation_energy_eV_per_atom": -0.643, "structure_is_from": "the Materials Project"}], "energy_above_that_mixture_meV_per_atom": -19}, "structure": {"cell": {"a": 4.957, "b": 5.445, "c": 7.373}, "sites": [["Yb", "4e", 0, 0.25, 0.6239], ["Rh", "4a", 0, 0, 0], ["Cu", "4c", 0.25, 0.25, 0.25]], "relaxed_in": "r²SCAN", "before_relaxation": {"source": "a guess, made by putting other elements into another crystal's structure, and relaxing or resizing it with learned potentials", "space_group": "Imma", "cell": {"a": 5.021, "b": 5.406, "c": 7.32}, "sites": [["Yb", "4e", 0, 0.25, 0.6261], ["Rh", "4a", 0, 0, 0], ["Cu", "4c", 0.25, 0.25, 0.25]]}}, "notes_on_the_results": {"notes": ["The relaxed crystal is itself among the listed phases, one built by analogy with a form of NdRhCu.", "The magnetic order is undecided, since the lowest states are too close to rank with confidence. DFT often gives a metal weak moments that the real one lacks, so this one's may not be real.", "Spin–orbit coupling's change in the states at the Fermi level is so large that it may come from a sharp peak in the density of states, and is then unreliable.", "Spin–orbit coupling takes its largest spin moment from 0.32 to 0.20 μB."]}, "run_times": {"relaxation_and_ground_state": ["The learned potential PET-MAD, first guess at the structure, which DFT may not use (6 atoms): 9 s on 4 vCPUs (AMD EPYC).", "Our DFT code, r²SCAN single point, 7 runs: from 6 s (6 atoms, 75 k-points, spin-polarised) to 19 s (12 atoms, 192 k-points, spin-polarised, light settings) on 4 vCPUs (AMD EPYC), summing to 78 s.", "Our DFT code, r²SCAN single point, 8 runs (spin-polarised): from 8 s (12 atoms, 192 k-points, light settings) to 14 s (12 atoms, 504 k-points) on 16 vCPUs (AMD EPYC), summing to 79 s.", "Our DFT code, r²SCAN relaxation, 2 runs (6 atoms, spin-polarised): 10 s (7×7×7 k-mesh, 6 steps) and 13 s (10×10×10 k-mesh, 4 steps) on 16 vCPUs (AMD EPYC).", "Our DFT code, r²SCAN single point with band energies (12 atoms, 504 k-points, bands at 222 k-points, spin-polarised): 29 s on 16 vCPUs (AMD EPYC).", "Our DFT code, r²SCAN single point with density of states (12 atoms, 96 k-points, 768-point k-mesh for the density of states, spin-polarised): 17 s on 16 vCPUs (AMD EPYC).", "Our DFT code, r²SCAN+SOC single point with density of states (12 atoms, 96 k-points, 768-point k-mesh for the density of states): 54 s on 16 vCPUs (AMD EPYC).", "Together these used 60 vCPU-minutes."]}}